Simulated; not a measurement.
{"compound": "Ru(C9H15O2)3", "formula": "C27H45O6Ru", "g_per_mol": 566.7, "ligands_with_charges_guessed_from_their_bond_lengths": {"C9H15O2": "CCCCC(C(C)=O)=C(C)[O-], bound by 2 O in the start"}, "crystal": "This packing is hypothetical. The start is the measured structure of Co(C9H15O2)3 (at 293 K, Cortijo et al., 2017, doi:10.1021/acs.inorgchem.6b03094; COD 4345632), with its Co replaced by Ru. A real crystal of the compound, if there is one, may pack or join in another way, which would probably make it less volatile. As it's used here, it's in P-1 and is made of molecules, with 2 C27H45O6Ru in a primitive cell.", "method": "Plane-wave PAW DFT in VASP 6.6.1, at 520 eV, without spin–orbit coupling. rev-vdW-DF2 relaxed the crystal, with its cell and in its starting symmetry unless a mode at Γ proved clearly unstable, and the free molecule. r²SCAN-D4, r²SCAN+rVV10 and, in all but the dearest crystals, PBE0-D4 are single points on those structures. The compound is taken to stay this crystal and to evaporate whole: melting, other crystal forms, the loss of a ligand and decomposition weren't calculated, so a value doesn't show that it can be sublimed. Each molecule is in a cube that keeps it over 9 Å from its images, with a dipole correction. The crystal's k-mesh is 2×2×1 for its energies, in a primitive cell of 7.8×11.8×15.4 Å, and repeats over at least 10.5 Å for its relaxation. PBE0's exact exchange is cut off at 7 Å in both phases. No larger or smaller molecule was tried in the vapour. Its vibrations weren't calculated, so it has no vapour pressure, and the crystal's stability is untested.", "known_errors": ["In a check against measurements, rev-vdW-DF2 met our marks for enthalpies and temperatures, but missed our mark for changes between like compounds. They're mostly halides, carbonyls, cyclopentadienyls and β-diketonates, with no amide or alkoxide. Some vibrations, single points and gases' shapes were redone after its first scores.", "On 69 measured crystals the enthalpy's mean error was 13% in rev-vdW-DF2, 13% in r²SCAN-D4, 19% in r²SCAN+rVV10 and 11% in PBE0-D4, with biases of +8%, +3%, +17% and +3%. Part of that is the measurements', as two of one compound differ by 13% on average, in the 39 that have several. In rev-vdW-DF2 the change between 92 like pairs was off by 14 kJ/mol (81% of its mean size), with the right sign in 40 of the 53 changes of 10 kJ/mol or more.", "On 29, the kelvins at which a measured pressure is reached were off by 8%, 12%, 8% and 12%, in that order of methods, and the pressures by a mean 1.0, 1.6, 1.0 and 1.7 powers of ten. For the 16 metal-organics, hypothetical packings included, log10 of the calculated pressure over the measured one averaged +1.2, +1.9, +0.1 and +2.4, and 9 M(acac)3's entropies of sublimation were 12 to 20% too high, which r²SCAN+rVV10's high enthalpies offset.", "Hypothetical packings were off by 24% in 25 enthalpies and 15% in 6 temperatures, in rev-vdW-DF2. The worst temperature, ZrBr4's, was off by -44%.", "A second DFT program, our DFT code, repeated 44 early crystals' static energies on the same structures. It differed by a mean 1.5% in r²SCAN+rVV10, but was always lower in rev-vdW-DF2: by 4 to 7% for compounds with carbon, and by up to 18% for halides.", "In small crystals, 680 eV (six tested) or finer grids (five) moved the static energies by 0.6% at most. Another 3 Å on the least vacuum and the mesh's least repeat (eleven) moved them by up to 0.3%, or 2% in SbI3. A larger cell for the vibrations moved six crystals' entropies by up to 1.6%, and their lowest optical modes by up to 7%, but in 39 whose first cell had forces of over 0.04 eV/Å it moved the entropy by up to 6%, and in 17 of those a low mode by 10 to 58%. ", "For a random 30 early molecules of over 35 atoms, a longer search of the gas's shapes, from another seed, gained at most 0.6 kJ/mol (0.3% of the static energy). "], "spin": {"net_unpaired_electrons": "1", "about": "The lowest that was found in r²SCAN, for the molecule in its starting shape. It's held in both phases, with the crystal's molecules parallel.", "others_in_kJ_per_mol_above_it": {"3": 179}}, "sublimation": [{"change": "Ru(C9H15O2)3, crystal → Ru(C9H15O2)3, gas", "static_energy_kJ_per_mol": {"rev-vdW-DF2": 204.0, "r²SCAN-D4": 184.4, "r²SCAN+rVV10": 212.1, "PBE0-D4": 172.9, "range": "39.2 kJ/mol, 20% of their mean size"}, "enthalpy_at_298_K_kJ_per_mol_guessed_as_2RT_less": {"rev-vdW-DF2": 199.1, "r²SCAN-D4": 179.4, "r²SCAN+rVV10": 207.1, "PBE0-D4": 167.9, "range": "39.2 kJ/mol, 21% of their mean size"}}], "parts_of_the_first_static_energy_kJ_per_mol": {"parting_the_rigid_molecules_in_rev-vdW-DF2": 224.3, "their_relaxing_in_the_gas_in_rev-vdW-DF2": -20.3, "the_D4_term_of_r²SCAN-D4": 114.7, "the_D4_term_of_PBE0-D4": 184.9}, "in_rev-vdW-DF2": {"mean_bonds_Å": {"relaxed_crystal": {"Ru–O": 1.995}, "gas": {"Ru–O": 1.993}}, "crystal": {"density_g_per_cm3": 1.398, "short_contacts_between_molecules_Å": {"O···H": 2.31, "H···H": 2.18, "C···H": 2.79, "Ru···C": 4.36}, "space_group": "P-1", "hall_symbol": "-P 1", "cell_Å_and_degrees": [7.775, 11.787, 15.426, 82.654, 76.165, 79.928], "fractional_sites": "Ru 0.3287 0.0194 0.2514; O 0.3467 0.0510 0.1190; O 0.0682 0.0756 0.2747; O 0.3644 0.1802 0.2586; O 0.3014 0.9805 0.3826; O 0.2983 0.8559 0.2404; O 0.5933 0.9683 0.2342; C 0.2261 0.1120 0.0808; C 0.9841 0.1418 0.2185; C 0.3324 0.2292 0.3329; C 0.2754 0.0555 0.4407; C 0.4130 0.7649 0.2490; C 0.6721 0.8628 0.2480; C 0.0529 0.1629 0.1259; C 0.2795 0.1763 0.4208; C 0.5913 0.7622 0.2590; C 0.2814 0.1258 0.9800; C 0.7948 0.1880 0.2628; C 0.3639 0.3538 0.3170; C 0.2433 0.0011 0.5359; C 0.3448 0.6536 0.2454; C 0.8678 0.8579 0.2465; C 0.5545 0.3228 0.0225; C 0.7243 0.3805 0.4894; C 0.1103 0.4582 0.1277; C 0.9316 0.2328 0.0683; C 0.2242 0.2514 0.4990; C 0.7038 0.6452 0.2735; C 0.6986 0.2301 0.9767; C 0.9283 0.3554 0.4589; C 0.9607 0.4914 0.2086; C 0.8116 0.1606 0.0397; C 0.0189 0.2840 0.5303; C 0.8355 0.6020 0.1889; H 0.3080 0.2149 0.9566; H 0.1759 0.1102 0.9486; H 0.4036 0.0654 0.9567; H 0.7910 0.2064 0.3314; H 0.7084 0.1215 0.2670; H 0.7376 0.2658 0.2263; H 0.4125 0.3749 0.2448; H 0.4635 0.3691 0.3529; H 0.2398 0.4131 0.3403; H 0.1048 0.0266 0.5733; H 0.3342 0.0246 0.5734; H 0.2660 0.9068 0.5342; H 0.3250 0.6044 0.3118; H 0.4387 0.5973 0.1977; H 0.2156 0.6743 0.2257; H 0.9425 0.8776 0.1772; H 0.9314 0.7743 0.2723; H 0.8854 0.9254 0.2852; H 0.4688 0.2834 0.0824; H 0.6128 0.3903 0.0443; H 0.4677 0.3673 0.9775; H 0.6659 0.2999 0.5122; H 0.6629 0.4266 0.4348; H 0.6835 0.4356 0.5457; H 0.0555 0.4522 0.0690; H 0.1897 0.3740 0.1419; H 0.2017 0.5235 0.1083; H 0.8477 0.3053 0.1039; H 0.0129 0.2740 0.0077; H 0.2780 0.2068 0.5564; H 0.2843 0.3316 0.4814; H 0.7805 0.6490 0.3246; H 0.6163 0.5796 0.3030; H 0.7885 0.2705 0.9187; H 0.6358 0.1703 0.9490; H 0.9643 0.3090 0.3976; H 0.9817 0.4385 0.4398; H 0.8821 0.4196 0.2333; H 0.0202 0.5035 0.2646; H 0.7234 0.1225 0.0996; H 0.8975 0.0867 0.0058; H 0.9906 0.3330 0.5901; H 0.9566 0.2046 0.5529; H 0.9163 0.6703 0.1561; H 0.7605 0.5876 0.1395"}, "gas": {"Ru(C9H15O2)3": {"search": "The learned potential OrbMol-v2 relaxed 120 shaken starts, with any groups turned, and no other isomer tried. DFT relaxed the shape that it has in the crystal's start, and the potential's lowest. The second ended lower, by 8.9 kJ/mol.", "ligand_atoms_at_bonding_distance": "Ru has 6 O", "dipole_D_in_r²SCAN": 1.47, "structure_Å": "Ru 0.674 0.249 -0.318; O -0.138 0.884 1.380; O -1.083 0.060 -1.211; O 0.473 -1.597 0.376; O 1.517 -0.461 -1.987; O 0.792 2.132 -0.977; O 2.485 0.466 0.531; C -1.397 0.774 1.662; C -2.226 0.114 -0.604; C 0.380 -2.655 -0.376; C 1.299 -1.639 -2.454; C 1.477 3.063 -0.386; C 2.969 1.584 0.935; C -2.426 0.354 0.779; C 0.669 -2.712 -1.754; C 2.457 2.873 0.610; C -1.719 1.201 3.077; C -3.392 -0.076 -1.550; C -0.038 -3.882 0.403; C 1.854 -1.849 -3.844; C 1.162 4.445 -0.913; C 4.222 1.428 1.767; C -3.838 -3.784 1.803; C -3.487 -3.529 -3.292; C 0.882 4.060 4.637; C -3.809 0.130 1.367; C 0.350 -3.974 -2.533; C 3.001 4.097 1.322; C -3.826 -2.438 1.082; C -2.216 -3.725 -2.467; C 1.897 3.587 3.597; C -3.953 -1.252 2.040; C -0.965 -3.867 -3.335; C 2.070 4.587 2.452; H -2.388 2.078 3.085; H -0.784 1.465 3.584; H -2.221 0.405 3.647; H -3.000 -0.123 -2.573; H -4.111 0.756 -1.478; H -3.944 -1.005 -1.342; H -0.096 -3.612 1.465; H 0.678 -4.709 0.281; H -1.023 -4.249 0.078; H 1.065 -2.139 -4.555; H 2.613 -2.647 -3.856; H 2.311 -0.912 -4.183; H 0.424 4.352 -1.719; H 2.064 4.943 -1.302; H 0.748 5.092 -0.125; H 5.053 2.034 1.377; H 4.509 0.370 1.766; H 4.044 1.744 2.807; H -4.768 -3.921 2.380; H -3.758 -4.624 1.095; H -2.995 -3.859 2.509; H -3.656 -4.379 -3.973; H -3.420 -2.618 -3.908; H -4.377 -3.434 -2.650; H 1.183 5.024 5.080; H 0.773 3.334 5.457; H -0.111 4.202 4.180; H -4.044 0.911 2.107; H -4.580 0.224 0.588; H 1.169 -4.215 -3.229; H 0.276 -4.839 -1.856; H 3.992 3.888 1.752; H 3.158 4.923 0.610; H -4.650 -2.406 0.346; H -2.887 -2.339 0.509; H -2.084 -2.869 -1.783; H -2.325 -4.624 -1.832; H 2.874 3.416 4.085; H 1.574 2.616 3.182; H -4.930 -1.303 2.557; H -3.181 -1.357 2.825; H -1.067 -4.758 -3.982; H -0.910 -2.995 -4.013; H 1.073 4.811 2.031; H 2.459 5.542 2.854"}}}, "run_times": ["r²SCAN single point on a molecule, to choose its spin, in VASP, 2 runs (79 atoms): 155 to 294 s each on 32 vCPUs (AMD EPYC).", "rev-vdW-DF2 relaxation of a crystal and its cell in VASP (158 atoms): 3,535 s on 16 vCPUs (AMD EPYC).", "single points on a crystal, up to r²SCAN+rVV10, in VASP (158 atoms): 3,920 s on 16 vCPUs (AMD EPYC).", "single points on a crystal, up to PBE0, in VASP (158 atoms): 21,780 s on 32 vCPUs (AMD EPYC).", "rev-vdW-DF2 single point on a molecule in its crystal's shape, in VASP (79 atoms): 1,613 s on 32 vCPUs (AMD EPYC).", "a search of a molecule's shapes, with the learned potential OrbMol-v2 (79 atoms): 1,295 s on 8 vCPUs (AMD EPYC).", "rev-vdW-DF2 relaxation of a molecule in VASP, 2 runs (79 atoms): 6,005 to 6,083 s each on 32 vCPUs (AMD EPYC, Intel Xeon).", "single points on a molecule, up to r²SCAN+rVV10, in VASP (79 atoms): 3,210 s on 32 vCPUs (AMD EPYC).", "single points on a molecule, up to PBE0, in VASP (79 atoms): 2,643 s on 32 vCPUs (AMD EPYC)."]}